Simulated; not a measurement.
{"formula": "TlTaBr6", "space_group": "C2/c", "property": "spin–orbit splittings at the band edges", "method": {"name": "r²SCAN with spin–orbit coupling", "program": "dft", "known_error": "In our tests on 11 semiconductors with no atom heavier than tellurium, r²SCAN's split-off energies were typically 5% under the measured ones (in Carrier and Wei, arXiv:cond-mat/0403409), while its gaps are usually too narrow, and its spin splittings have had only one test against measurement (Sakano et al., arXiv:1205.3005)."}, "notes": ["The bands, and so the gap, were made self-consistent with spin–orbit coupling, with no atom moved.", "The crystal has an inversion, which with time reversal keeps every level twofold, so no band's spins are split.", "The remaining notes are on the crystal's structure and ground state.", "The gap of a halide in r²SCAN+rVV10 is typically 25 to 35% too narrow, by our tests.", "With spin–orbit coupling a gap in r²SCAN+rVV10 is usually too narrow, so it needn't be nearer the real one than the gap without."], "structure": {"cell": {"a": 10.331, "b": 8.988, "c": 11.11, "beta": 87.27}, "sites": [["Tl", "4e", 0, 0.0208, 0.25], ["Ta", "4c", 0.25, 0.25, 0], ["Br", "8f", 0.0267, 0.3232, 0.0762], ["Br", "8f", 0.1855, 0.2852, 0.7852], ["Br", "8f", 0.1848, 0.0207, 0.4958]], "relaxed_in": "r²SCAN+rVV10", "starting_structure": "a calculated one from the Alexandria database"}, "values": {"r²SCAN_gap_without_the_coupling_eV": 1.99, "r²SCAN_gap_with_the_coupling_eV": 1.89, "valence_top_at": "Γ", "conduction_bottom_at": "Γ", "valence_spin_splitting_meV": 0, "valence_spin_splitting_coefficient_α_eV_Å": 0, "conduction_spin_splitting_meV": 0, "conduction_spin_splitting_coefficient_α_eV_Å": 0}, "ground_state": {"method": "r²SCAN+rVV10", "program": "dft", "energy_above_hull_meV_per_atom": 0, "magnetic_order": "none"}, "notes_on_the_results": {"notes": ["Without the coupling, neither edge is a threefold level that lies clear of the other bands, so no split-off energy is given."]}, "run_times": {"this_property": ["r²SCAN single point (16 atoms, 18 k-points): 17 s on 4 vCPUs (Intel Xeon).", "r²SCAN single point (16 atoms, 96 k-points): 12 s on 16 vCPUs (Intel Xeon).", "r²SCAN single point with band energies (16 atoms, 18 k-points, bands at 54 k-points): 13 s on 16 vCPUs (Intel Xeon).", "r²SCAN single point with band energies (16 atoms, 18 k-points, bands at 5 k-points): 19 s on 4 vCPUs (Intel Xeon).", "r²SCAN+SOC single point with band energies (16 atoms, 18 k-points, with a search for the band edges over many further k-points): 25 s on 16 vCPUs (Intel Xeon).", "Together these used 16 vCPU-minutes."]}}